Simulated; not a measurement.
{"formula": "Cu3SbSe3", "space_group": "Pnma", "property": "an insulator's quasiparticle gap, as photoemission measures it", "method": {"name": "G₀W₀, starting from the crystal as relaxed in r²SCAN", "program": "dft", "settings": {"start": "r²SCAN"}, "as_run": ["G₀W₀ from r²SCAN, by the DFT code, on the structure that r²SCAN relaxed in the DFT code, with the screening's full dependence on frequency and without spin–orbit coupling or phonons."], "by_quantity": ["band gap, least direct gap: G₀W₀ from r²SCAN"], "in_general": "One step of many-body perturbation theory corrects a starting functional's band edges for screened exchange and correlation. Excitons, phonons and spin–orbit coupling, which usually lower absorption edges, are left out. Started from r²SCAN it averaged 0.1 eV above 24 simple solids' measured gaps, and started from HSE06 0.3, scattering by 0.2. Those tests extrapolated the basis, where this calculation takes the DFT code's correction for it, and their errors needn't hold where compact d or f levels form a band edge. The DFT code calculates the quasiparticle levels. Our own scripts extrapolate them in k-points, apply the DFT code's correction for the incomplete basis, interpolate the corrections onto the crystal's denser bands, and for heavy atoms may estimate spin–orbit coupling from its effect in r²SCAN."}, "notes": ["G₀W₀ from r²SCAN, by the DFT code, on the structure that r²SCAN relaxed in the DFT code, with the screening's full dependence on frequency and without spin–orbit coupling or phonons."], "caution": "Some of these results are doubtful; see the notes after them.", "values": {"band_gap_by_G₀W₀_from_r²SCAN_in_eV": 1.29, "least_direct_gap_by_G₀W₀_from_r²SCAN_in_eV": 1.43, "excess_of_the_least_direct_gap_over_the_band_gap_by_G₀W₀_from_r²SCAN_in_eV": 0.14}, "structure": {"cell": {"a": 8.017, "b": 10.604, "c": 6.829}, "sites": [["Cu", "4c", 0.209, 0.25, 0.0532], ["Cu", "8d", 0.1034, 0.0508, 0.2269], ["Sb", "4c", 0.2472, 0.25, 0.6165], ["Se", "4c", 0.0089, 0.25, 0.3555], ["Se", "8d", 0.1576, 0.0598, 0.8449]], "relaxed_in": "r²SCAN", "starting_structure": "a measured one from the Crystallography Open Database"}, "notes_on_the_results": {"notes": ["Band gap by G₀W₀: 1.29 eV, indirect, from Γ to the zone-boundary point k = (0, 0.5, 0.5). The least direct gap is 1.43 eV, at a point near k = (0.16, 0, 0). Here k is in the reciprocal axes of the conventional cell.", "In r²SCAN, G₀W₀'s two edge states lie 0.73 eV apart. The quasiparticles' weights Z are 0.71 at the top and 0.76 at the bottom.", "Convergence: 12 k-points, with the screening and the empty bands cut off at 100 eV, give an unconverged 0.86 eV between the final edge states. Extrapolating the mesh, from 4 and 12 points, changes that by +0.01 eV. The DFT code's own correction for the incomplete basis, taken from two further runs on that finer mesh, one without it and one with it and with the program's own choice of bands and screening cutoff, changes those states' separation by +0.42 eV. An edge lies between the mesh's points, where the correction is interpolated. The numerical error is about ±0.25 eV, mostly from the basis. That error's share from the basis isn't measured for this crystal, but is taken as 40% of the correction, and at least 0.25 eV.", "The compact d levels of Cu converge very slowly with the basis in GW, so where they form a band edge, the gap rests on the DFT code's correction for that basis, and may be off by a few tenths of an eV. Spin–orbit coupling narrows r²SCAN's gap by 0.03 eV, and with its effect on each edge G₀W₀ would give about 1.27 eV."], "on_the_method": {"caveats": ["The compact d levels of Cu converge very slowly with the basis in GW, so where they form a band edge, the gap rests on the DFT code's correction for that basis, and may be off by a few tenths of an eV.", "An edge lies between the mesh's points, where the correction is interpolated. The numerical error is about ±0.25 eV, mostly from the basis. That error's share from the basis isn't measured for this crystal, but is taken as 40% of the correction, and at least 0.25 eV."], "uncertainty_of_the_calculation": {"band gap": "0.25 eV"}}}, "run_times": {"this_calculation": ["G₀W₀@r²SCAN quasiparticle energies with their ground state (28 atoms, 4 k-points, 1,558 bands, 100 eV screening cutoff): 29 s on 16 vCPUs (AMD EPYC).", "G₀W₀@r²SCAN quasiparticle energies with their ground state (28 atoms, 12 k-points, 1,558 bands, 100 eV screening cutoff): 41 s on 60 vCPUs (AMD EPYC).", "G₀W₀@r²SCAN quasiparticle energies without the basis correction, with their ground state (28 atoms, 12 k-points, 1,558 bands, 100 eV screening cutoff): 2.8 min on 16 vCPUs (Intel Xeon).", "G₀W₀@r²SCAN quasiparticle energies with the basis correction, with their ground state (28 atoms, 12 k-points, 1,035 bands, 100 eV screening cutoff): 74 s on 16 vCPUs (Intel Xeon).", "r²SCAN single point with band energies, 2 runs (28 atoms, 54 k-points): 10 s (bands at 1 k-point) and 19 s (bands at 4 k-points) on 16 vCPUs (AMD EPYC).", "r²SCAN+SOC single point with band energies (28 atoms, 24 k-points, with a search for the band edges over many further k-points): 66 s on 16 vCPUs (AMD EPYC).", "Together these used 2.3 vCPU-hours."]}}